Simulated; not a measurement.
{"formula": "Ta3C", "space_group": "Pmmn", "property": "optical response and colour of a metal", "method": {"name": "r²SCAN", "program": "dft", "known_error": "In our tests on 21 metals, its reflectance near 633 nm missed the measured one by 4 percentage points in the median, but by 19 to 28 in copper, TiN and AuAl₂, and in an earlier test by 38 in VN."}, "notes": ["The spectrum is that of independent particles, without local fields or spin–orbit coupling. The free electrons' damping isn't calculated, but taken as 0.1 eV. The transitions between bands are smeared by 0.1 eV, and their lifetimes, which would smooth peaks and dips, are left out.", "A reflectance is a flat surface's at normal incidence, and the colour is that of its mirror reflection in daylight. They and ε are means over polarisations. The film is free-standing and has that mean ε, and the sunlight is AM1.5G. The sphere is far smaller than the wavelength, and a value for a range is a mean over photon energy.", "The lowest plasmon is taken as the first energy at which ε₁ rises through zero with an ε₂ under 2, or under 5 if that zero is sharp. The strongest peak of energy loss can lie far higher. Over 8 eV ε₁ often grazes zero, so the plasmon can be many eV wide, and another zero could have counted. Its energy hasn't been tested against measurement."], "values": {"unscreened_plasma_energy_of_free_electrons_eV": 3.87, "least_unscreened_plasma_energy_over_polarisations_eV": 2.88, "polarisation_of_plasmon_and_onset": "along a", "lowest_plasmon_eV": 21.64, "interband_onset_eV": null, "reflectance_percent": {"450 nm": 52, "550 nm": 52, "633 nm": 53, "650 nm": 53}, "permittivity_at_633_nm": {"ε1": 5.4, "ε2": 24}, "interband_ε2": {"0.5 eV": 37, "0.75 eV": 30, "1 eV": 35, "1.25 eV": 33, "1.5 eV": 27, "2 eV": 23, "3 eV": 17, "5 eV": 13}, "colour_CIELAB": {"L*": 77, "a*": 1, "b*": 1, "C*": 1}, "sunlight_absorbed_by_an_opaque_piece_percent": 44, "daylight_through_a_10_nm_film_percent": 21, "width_of_hyperbolic_range_eV": 0.0, "absorption_of_a_small_sphere_in_water_um2_per_um3": {"400 to 700 nm": 12, "700 to 1350 nm": 4.4}, "mean_interband_ε2_from_800_to_2500_nm": 32}, "structure": {"origin_choice": 2, "cell": {"a": 4.627, "b": 8.641, "c": 3.019}, "sites": [["Ta", "2a", 0.25, 0.25, 0.0619], ["Ta", "4e", 0.25, 0.5776, 0.3841], ["C", "2b", 0.25, 0.75, 0.8815]], "relaxed_in": "r²SCAN", "starting_structure": "a calculated one from the Open Quantum Materials Database"}, "ground_state": {"method": "r²SCAN", "program": "dft", "energy_above_hull_meV_per_atom": 104, "magnetic_order": "none"}, "notes_on_the_results": {"notes": ["The free electrons' plasma energy is 3.87 eV (4.9 along a, 3.5 along b and 2.9 along c). The plasmon is given for light polarised along a, where the crystal conducts best. That polarisation's ε₁ first rises through zero at 0.85 eV, but with an ε₂ of 23 that is too damped to count as a plasmon. The lowest zero that is sharp, or has little loss, is the plasmon at 21.64 eV.", "Up to 8 eV, the mean ε₂ of the transitions between bands has a local peak of 36 at 1.1 eV. For light polarised along a, the ε₂ of the transitions between bands is already over 1 at 0.3 eV, the lowest energy that is looked at, so no onset is given. A clear window, in which it stays under 1 just above the plasmon, is looked for only where the plasmon lies under 5 eV.", "At 633 nm, depending on the polarisation, it reflects 56% along a, 51% along b and 53% along c, a contrast of 5 points.", "The absorption of a small sphere of it in water has no strong, clear peak between 0.5 and 5 eV, but rises to 36 μm² per μm³ by 5 eV. The sphere's plasmon needs ε₁ near −3.5 and a small ε₂.", "From 4.96 eV to 6.23 eV, ε₁ is negative for one polarisation and positive for another, and that is the widest of several such stretches. But to count as hyperbolic it has to be larger in size than ε₂ in both, and no such range is 0.05 eV wide. Within that stretch it comes nearest at 5.64 eV, where ε is 1.1 + 11i along a, 0.39 + 9.1i along b and −3.5 + 10i along c."]}, "run_times": {"this_property": ["r²SCAN single point with independent-particle optics (8 atoms, 504 k-points, 252-point k-mesh for the optics, 112 bands, k·p interpolation between the k-points): 97 s on 4 vCPUs (AMD EPYC)."]}}